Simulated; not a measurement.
{"formula": "NbCoAs", "space_group": "Pnma", "property": "phonon-limited electrical resistivity", "method": {"name": "An attempt at harmonic phonons and their coupling to each spin's electrons by linear response in PBEsol, without spin–orbit coupling", "program": "dft", "known_error": "It leaves out magnons and disorder of the spins, and in our tests it gave 0.24 to 0.79 times the measured resistivities of seven magnets that are ordered at 300 K, and Fe's current a polarisation of 21%, against 77% measured in a film (arXiv:2412.20531)."}, "notes": ["It's in PBEsol since we don't run r²SCAN's linear response on magnets.", "The remaining notes are on the crystal's structure and ground state.", "r²SCAN puts the magnetic metals Cr, Fe and Co too low in energy beside many of their compounds, so one that has been made can seem unstable, most of all where that element is among its competing phases.", "r²SCAN can give a metal moments that are too large, or that the real one lacks, and can choose the wrong order."], "structure": {"cell": {"a": 6.302, "b": 3.715, "c": 7.139}, "sites": [["Nb", "4c", 0.02, 0.25, 0.1712], ["Co", "4c", 0.1462, 0.25, 0.5659], ["As", "4c", 0.28, 0.25, 0.8793]], "relaxed_in": "r²SCAN", "starting_structure": "a calculated one from the Materials Project"}, "values": {"resistivity_300K_microohm_cm": null}, "ground_state": {"method": "r²SCAN", "program": "dft", "energy_above_hull_meV_per_atom": 32, "magnetic_order": "ferromagnetic"}, "notes_on_the_results": {"notes": ["No value is given. PBEsol loses its moments, so the response would be of another state than the ground state's. Either state may be the real one."]}, "run_times": {"this_property": ["PBEsol single point, 2 runs (12 atoms): 10 s (48 k-points, spin-polarised) and 24 s (540 k-points) on 4 vCPUs (Intel Xeon).", "PBEsol single point (12 atoms, 540 k-points, spin-polarised): 30 s on 16 vCPUs (Intel Xeon).", "PBEsol relaxation (12 atoms, 224 k-points, spin-polarised, 6 steps): 20 s on 16 vCPUs (Intel Xeon).", "Together these used 16 vCPU-minutes."]}}